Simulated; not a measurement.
{"formula": "Ba3Sr3As4P2", "space_group": "P-62m", "property": "band gap", "method": {"name": "HSE06, without phonons or spin–orbit coupling, but for the values that name the coupling", "program": "dft", "known_error": "In our tests on 27 semiconductors to which it gave under 1 eV, HSE06 missed the measured gap by 0.2 eV on average."}, "structure": {"cell": {"a": 8.448, "c": 6.269}, "sites": [["Ba", "3f", 0.3005, 0, 0], ["Sr", "3g", 0.6506, 0, 0.5], ["As", "4h", "1/3", "2/3", 0.2084], ["P", "2e", 0, 0, 0.3221]], "relaxed_in": "r²SCAN+rVV10", "starting_structure": "a calculated one from the Open Quantum Materials Database"}, "values": {"band_gap_eV": 0.71, "gap_type": "indirect", "valence_top_at": "Γ", "conduction_bottom_at": "A", "least_direct_gap_eV": 1.17, "least_direct_gap_at": "A", "band_gap_with_spin_orbit_eV": 0.66}, "ground_state": {"method": "r²SCAN+rVV10", "program": "dft", "energy_above_hull_meV_per_atom": 39, "band_gap_eV": 0.35, "magnetic_order": "none"}, "notes_on_the_results": {"notes": ["The gap with spin–orbit coupling is HSE06's, less the 0.05 eV that the coupling takes from the gap in r²SCAN on this structure."]}, "run_times": {"this_property": ["HSE06 single point with band energies (12 atoms, 80 k-points, bands at 4 k-points): 60 s on 16 vCPUs (AMD EPYC).", "r²SCAN single point, 2 runs (12 atoms): 11 s (36 k-points) and 19 s (150 k-points) on 4 vCPUs (AMD EPYC).", "r²SCAN single point with band energies (12 atoms, 80 k-points, bands at 64 k-points): 14 s on 16 vCPUs (AMD EPYC).", "r²SCAN single point with band energies (12 atoms, 80 k-points, bands at 12 k-points): 19 s on 4 vCPUs (AMD EPYC).", "r²SCAN+SOC single point with band energies (12 atoms, 80 k-points, with a search for the band edges over many further k-points): 38 s on 16 vCPUs (AMD EPYC).", "Together these used 33 vCPU-minutes.", "Of these, the runs added for a study of the band edges with spin–orbit coupling (methods run: r²SCAN, r²SCAN+SOC) used 17 vCPU-minutes.", "A calculation may also rest on runs that weren't added for it."]}}